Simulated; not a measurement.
{"formula": "NiCO3", "space_group": "R-3c", "property": "relaxed structure and ground state", "method": {"name": "PBEsol", "program": "VASP 6.6.1", "in_general": "The crystal is relaxed with density functional theory in VASP, a plane-wave PAW code, using PBEsol, a GGA functional, with spin. DFT starts from a learned potential's guess (PET-MAD or PET-OMat) where that lies near the starting structure, and from the starting structure too where the guess goes far. A few collinear magnetic orders are tried wherever a moment survives, and the relaxation keeps the starting symmetry unless such an order lowers it. All this is at 0 K, for perfectly ordered crystals, without zero-point energy, spin–orbit coupling, a Hubbard U or long-range dispersion forces. VASP gives the energies, forces and stresses, and our own optimiser moves the atoms and the cell, with the stress corrected for the finite cutoff."}, "structure": {"cell": {"a": 4.574, "c": 14.508}, "sites": [["Ni", "6b", 0, 0, 0], ["C", "6a", 0, 0, 0.25], ["O", "18e", 0.2822, 0, 0.25]], "relaxed_in": "PBEsol", "starting_structure": "a measured one from the Crystallography Open Database", "before_relaxation": {"space_group": "R-3c", "cell": {"a": 4.612, "c": 14.735}, "sites": [["Ni", "6b", 0, 0, 0], ["C", "6a", 0, 0, 0.25], ["O", "18e", 0.2799, 0, 0.25]]}}, "values": {"volume_Å3_per_atom": 8.76, "density_g_per_cm3": 4.5, "formation_energy_eV_per_atom": -1.162, "band_gap_eV": 1.48, "least_direct_gap_eV": 1.53, "magnetic_order": "antiferromagnetic", "net_spin_moment_μB_per_formula_unit": 0.0, "largest_atomic_spin_moment_μB": 1.51}, "measured": ["Measured at an unlisted temperature: a = 4.612 Å and c = 14.735 Å (Pertlik, Acta Crystallographica C, 1986; COD 9007712). The relaxed volume is 3.2% smaller. In the measured cell, the relaxed fractional coordinates put every atom within 0.02 Å of its measured place."], "notes_on_the_results": {"notes": ["Relaxed NiCO₃: space group R-3c, 10 atoms in the primitive cell, 8.76 Å³ per atom, 4.50 g/cm³", "Neighbours: Ni has 6 O at 2.05 Å [NiO₆ octahedron]. C has 3 O at 1.29 Å. O has 1 C at 1.29 Å and 2 Ni at 2.05 Å. The shortest Ni–Ni distance is 3.58 Å.", "Formation energy: −1.162 eV per atom, from ferromagnetic fcc Ni (space group Fm-3m), graphite (space group P6_3/mmc) and O₂ molecules.", "Magnetism: antiferromagnetic, with no net moment. Spins are opposed in all of the Ni–Ni pairs at 3.58 Å and in none at 4.57 Å. The spins form alternating (001) layers, 2.4 Å apart. The moments within atomic spheres, whose radii are about 0.4 of each atom's shortest bond and so grow with it, are Ni ±1.51 μB.", "This is the lowest state found from seven collinear starts. On the structure relaxed from parallel spins, rougher runs with fewer k-points give the states these energies in meV per Ni, by the share of Ni–Ni pairs that are opposed: this order (all at 3.58 Å and none at 4.58 Å), −34; 2/3 at 3.58 Å and 2/3 at 4.58 Å, −19.8; half at 3.58 Å and none at 4.58 Å, −16.2; half at 3.58 Å and 2/3 at 4.58 Å, −12.0; parallel, 0. With each relaxed and with the full k-points, this state lies 34 meV per Ni below parallel spins. The list leaves out further states, from −4.7 up.", "Band gap (PBEsol): 1.48 eV, indirect, from a point near k = (0.21, 0.16, 1.03) to a point near k = (0.07, 0.33, 0.33). The least direct gap is 1.53 eV, at a point near k = (0.27, 0.13, 0.62). Here k is in the reciprocal axes of the conventional cell."]}, "run_times": {"this_calculation": ["VASP, PBEsol single point, 8 runs (10 atoms): from 21 s (100 k-points, light settings) to 65 s (288 k-points, spin-polarised) on 16 vCPUs, summing to 5.2 min.", "VASP, PBEsol single point, 4 runs (20 atoms, spin-polarised, light settings): from 39 s (50 k-points) to 86 s (64 k-points) on 32 vCPUs, summing to 4.5 min.", "The learned potential PET-OMat, finite-difference Hessian to precondition DFT's relaxation, 2 runs (10 atoms): 10 to 11 s each on 4 vCPUs (AMD EPYC).", "VASP, PBEsol relaxation, 2 runs (10 atoms, spin-polarised): 96 s (4×4×4 k-mesh, 3 steps) and 2.5 min (100 k-points, 4 steps) on 16 vCPUs.", "VASP, PBEsol single point with band energies (10 atoms, 245 k-points, bands at 334 k-points, spin-polarised): 3.8 min on 16 vCPUs (Intel Xeon).", "Together these used 5.9 vCPU-hours."]}}